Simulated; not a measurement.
{"formula": "SrIr3Ge2", "space_group": "P6/mmm", "property": "orbital make-up of the electronic states", "method": {"name": "r²SCAN, with Löwdin's projections of the states", "program": "our DFT code", "known_error": "In our tests on 61 crystals, our DFT code and VASP agreed within 0.05 eV on a centre and 1 point on a share nine times in ten, but another choice of orbitals often changes a share by 10 to 60% of itself, and typically moves a centre by 0.1 eV, or by 0.3 for an early metal's d and 0.7 for a metal's p."}, "notes": ["Our DFT code projects the states on free atoms' orbitals, made orthogonal by Löwdin's method, and our own script averages over energy, so counts and shares are approximate.", "A shell's centre is the mean energy of the middle 80% of its filled states, over all its element's atoms, and its marks are the means around their 10% and 90% points. Its count includes its share of the bonds, so a formally empty shell has one too.", "Energies are from the Fermi level, and states are counted down to −12 eV, or −17 for Ge 4s and Ge 4p. A shell may have gaps between its marks, so its centre is a mean and needn't be a level. Weight in a distant band can pull a mark far out, and the centre too.", "Densities of states are of both spins, and are converged to about 5%, except beside narrow peaks and in dips. Those at the Fermi level are averaged over about 0.1 eV, so beside a steep edge they take in its tail.", "The rest of the states lies in shells that aren't named, such as most elements' outer s, or in no orbital, as between the atoms. Most metals' empty p shells aren't projected on, so their neighbours' counts and shares take in part of that weight.", "The empty d shell of Sr is projected on for the shares, and not for the counts.", "The d shell of Sr is wide enough to take in part of the neighbours' states, so its weight at the Fermi level can be too high.", "These states are calculated without spin–orbit coupling, which would split Ir 5d."], "values": {"filled_shells": {"Ir 5d": {"electrons_per_atom": 8.2, "centre_eV": -2.76, "lower_mark_eV": -5.5, "upper_mark_eV": -0.9}, "Ge 4s": {"electrons_per_atom": 1.4, "centre_eV": -9.87, "lower_mark_eV": -11.5, "upper_mark_eV": -4.6}, "Ge 4p": {"electrons_per_atom": 2.9, "centre_eV": -4.43, "lower_mark_eV": -7.0, "upper_mark_eV": -1.2}}, "states_at_the_fermi_level_per_eV_per_atom": 0.39, "mean_states_per_eV_per_atom_in_ranges_from_the_fermi_level": {"−1.5 to 0 eV": 0.84, "−0.3 to 0 eV": 0.3, "0 to 0.3 eV": 0.4, "0 to 1.5 eV": 0.3}, "shares_at_the_fermi_level_percent": {"Ir 5d": 57, "Ge 4p": 21, "Sr 4d": 7, "Ge 4s": 3, "the rest": 10}, "states_at_the_fermi_level_per_eV_per_atom_of_its_element": {"Sr 4d": 0.17, "Ir 5d": 0.45, "Ge 4s": 0.04, "Ge 4p": 0.25}}, "structure": {"cell": {"a": 5.711, "c": 3.767}, "sites": [["Sr", "1a", 0, 0, 0], ["Ir", "3g", 0.5, 0, 0.5], ["Ge", "2c", "1/3", "2/3", 0]], "relaxed_in": "r²SCAN", "starting_structure": "a calculated one from the Alexandria database"}, "ground_state": {"method": "r²SCAN", "program": "our DFT code", "energy_above_hull_meV_per_atom": 45, "magnetic_order": "none"}, "notes_on_the_results": {"notes": ["Within 1.5 eV of the Fermi level the density of states, per eV and atom and averaged over about 0.1 eV, is highest (1.45) at −1.45 eV. It stays above half of that from −2.78 to −0.68 eV, which reaches beyond those 1.5 eV. Within 1.5 eV of the Fermi level it is lowest (0.18) at +0.55 eV."]}, "run_times": {"this_property": ["Our DFT code, r²SCAN single point with density of states, 2 runs (6 atoms, 490 k-points, 2,873-point k-mesh for the density of states): 26 to 28 s each on 4 vCPUs (AMD EPYC).", "Of these, the runs added for the analysis of the shells (methods run: r²SCAN) used 1.9 vCPU-minutes.", "Of these, the runs added for the analysis of the Fermi level (methods run: r²SCAN) used 1.7 vCPU-minutes.", "A calculation may also rest on runs that weren't added for it."]}}